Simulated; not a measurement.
{"series": "H in the O vacancy → the vacancy + H on a nearby anion, in a cell of charge +1, at the vacancy that O76 leaves in a stack of amorphous Al₂O₃ on amorphous InGa₃Zn₂O₈, and in stacks made from the same glass, by the channel's share of In among In and Ga", "what_changes": "the channel's share of In among In and Ga, and with it the glass's own bonds and built-in field, as it rearranged when its cations were replaced. So a change between members is partly an accident of this small cell, and needn't have the sign of the mean over a film", "about": "These values are gathered from the members' own records, and the series may have further members that aren't given here. A pair of members is compared in the methods that have both. The methods disagree on it if two put it in opposite orders, each by more than any stated margin, and it's otherwise too close to tell if one is within that margin. Signs are counted likewise. A percentage is null where the mean size is within the margin. Agreement between methods doesn't show that they're right.", "quantities": [{"quantity": "the barrier from the start, in eV", "methods_and_checks": ["Plane-wave PAW DFT, with waves that fade out about a cutoff of 510 eV and end at 561, the one k-point (¼, ¼, ¼) and 0.01 eV of Gaussian smearing. A learned potential proposed each route, and r²SCAN and HSE06 each relaxed its ends and its elastic band, unless a member's note says otherwise. The other hybrids are single points on HSE06's path, and the other functionals on r²SCAN's. Each member has its own lowest route, so the partner atoms can differ, as well as what the series changes. A route has a start and an end. Each is this route's own local minimum, with the reactants or the products side by side, and their lowest form can lie well under it. Against 10 measured activation energies of H₂'s reaction with dangling bonds and of the H's loss, with zero-point terms, HSE06 was 0.35 eV off on average (16% of their size). That missed our marks, but beat predicting no change between like cases. The others' mean misses were: HISS 0.36 eV (17%), r²SCAN 0.39 eV (18%). At the Si and Ge of a channel, its barriers counted from H₂ in the gas were on average 0.33 eV too low (21%), and its energies to free an H atom 0.48 eV too high (18%). Some of the measured barriers count from H₂ dissolved in the oxide, which could move that first error by 0.1 eV (6%) either way. Those are all in Si, SiGe, SiC or SiO₂, and no other material's, passivant's or step's energy was checked."], "members": [{"member": "25%: a vacancy of O, with amorphous InGa₃Zn₂O₈", "note": "In r²SCAN another route's end, with the products placed otherwise, lies 0.38 eV under this one's, so the barrier from there is that much higher. The two paths differ in whether O82–Al149 and Ga3–O103 change, so some of the functionals' spread may come from that.", "HSE06": 1.3, "HISS": 1.58, "r²SCAN": 1.24}, {"member": "50%: a vacancy of O, with amorphous InGaZnO₄", "note": "In HSE06 the program warned that the band's barrier is doubtful. In HSE06 and r²SCAN the program warned that an end may lie above its minimum, which would make the barrier from it too low. In HSE06 and r²SCAN an atom over 5 Å away moves by over 0.4 Å between the ends, so the energies may include a change in the stack itself. In HSE06 no point of the path is higher than its end, which stands for the top. In HSE06 the path from the end has to climb at least 0.47 eV out of a well past the top, which is more than its barrier. So no rate is given that way. In HSE06 the path passes a well of at least 0.47 eV, so it is more than one step, and only one of its tops was climbed. In HSE06 the path dips at least 0.15 eV under its start on that side of the top, so the barrier from that dip is higher. In r²SCAN the end lies under 0.03 eV below the top, and so is hardly a minimum. In r²SCAN the path from the end has to climb at least 0.41 eV out of a well past the top, which is more than its barrier. So no rate is given that way. In r²SCAN the path passes a well of at least 0.41 eV, so it is more than one step, and only one of its tops was climbed. In r²SCAN another route's end, with the products placed otherwise, lies 0.33 eV under this one's, so the barrier from there is that much higher. The two paths differ in whether O82–Al176, In21–O72, Zn46–O92 and O82–Al149 change, so some of the functionals' spread may come from that.", "HSE06": 0.86, "HISS": 1.22, "r²SCAN": 0.87}, {"member": "75%: a vacancy of O, with amorphous In₃GaZn₂O₈", "note": "In HSE06 and r²SCAN an atom over 5 Å away moves by over 0.4 Å between the ends, so the energies may include a change in the stack itself. In r²SCAN the program warned that an end may lie above its minimum, which would make the barrier from it too low. The two paths differ in whether Al170–O222 changes, so some of the functionals' spread may come from that.", "HSE06": 0.97, "HISS": 1.26, "r²SCAN": 0.91}], "agreement": {"margin": 0.05, "all methods": {"on_each_member's_sign": {"agree": 3, "disagree": 0}, "on_each_pair's_order": {"agree": 2, "disagree": 0, "too_close_to_tell": 1}}, "HISS against HSE06": {"on_each_member's_sign": {"agree": 3, "disagree": 0}, "on_each_pair's_order": {"agree": 2, "disagree": 0, "too_close_to_tell": 1}, "mean_difference": 0.31, "mean_absolute_difference_as_percent_of_the_mean_size": 29.7, "mean_absolute_difference_in_changes_between_members_as_percent_of_their_mean_size": 18.2}, "r²SCAN against HSE06": {"on_each_member's_sign": {"agree": 3, "disagree": 0}, "on_each_pair's_order": {"agree": 2, "disagree": 0, "too_close_to_tell": 1}, "mean_difference": -0.0367, "mean_absolute_difference_as_percent_of_the_mean_size": 4.2, "mean_absolute_difference_in_changes_between_members_as_percent_of_their_mean_size": 15.9}}}, {"quantity": "the reverse barrier, in eV", "methods_and_checks": ["Plane-wave PAW DFT, with waves that fade out about a cutoff of 510 eV and end at 561, the one k-point (¼, ¼, ¼) and 0.01 eV of Gaussian smearing. A learned potential proposed each route, and r²SCAN and HSE06 each relaxed its ends and its elastic band, unless a member's note says otherwise. The other hybrids are single points on HSE06's path, and the other functionals on r²SCAN's. Each member has its own lowest route, so the partner atoms can differ, as well as what the series changes. A route has a start and an end. Each is this route's own local minimum, with the reactants or the products side by side, and their lowest form can lie well under it. Against 10 measured activation energies of H₂'s reaction with dangling bonds and of the H's loss, with zero-point terms, HSE06 was 0.35 eV off on average (16% of their size). That missed our marks, but beat predicting no change between like cases. The others' mean misses were: HISS 0.36 eV (17%), r²SCAN 0.39 eV (18%). At the Si and Ge of a channel, its barriers counted from H₂ in the gas were on average 0.33 eV too low (21%), and its energies to free an H atom 0.48 eV too high (18%). Some of the measured barriers count from H₂ dissolved in the oxide, which could move that first error by 0.1 eV (6%) either way. Those are all in Si, SiGe, SiC or SiO₂, and no other material's, passivant's or step's energy was checked."], "members": [{"member": "25%: a vacancy of O, with amorphous InGa₃Zn₂O₈", "note": "In r²SCAN another route's end, with the products placed otherwise, lies 0.38 eV under this one's, so the barrier from there is that much higher. The two paths differ in whether O82–Al149 and Ga3–O103 change, so some of the functionals' spread may come from that.", "HSE06": 0.8, "HISS": 0.86, "r²SCAN": 0.74}, {"member": "50%: a vacancy of O, with amorphous InGaZnO₄", "note": "In HSE06 the program warned that the band's barrier is doubtful. In HSE06 and r²SCAN the program warned that an end may lie above its minimum, which would make the barrier from it too low. In HSE06 and r²SCAN an atom over 5 Å away moves by over 0.4 Å between the ends, so the energies may include a change in the stack itself. In HSE06 no point of the path is higher than its end, which stands for the top. In HSE06 the path from the end has to climb at least 0.47 eV out of a well past the top, which is more than its barrier. So no rate is given that way. In HSE06 the path passes a well of at least 0.47 eV, so it is more than one step, and only one of its tops was climbed. In HSE06 the path dips at least 0.15 eV under its start on that side of the top, so the barrier from that dip is higher. In r²SCAN the end lies under 0.03 eV below the top, and so is hardly a minimum. In r²SCAN the path from the end has to climb at least 0.41 eV out of a well past the top, which is more than its barrier. So no rate is given that way. In r²SCAN the path passes a well of at least 0.41 eV, so it is more than one step, and only one of its tops was climbed. In r²SCAN another route's end, with the products placed otherwise, lies 0.33 eV under this one's, so the barrier from there is that much higher. The two paths differ in whether O82–Al176, In21–O72, Zn46–O92 and O82–Al149 change, so some of the functionals' spread may come from that.", "HSE06": 0.0, "HISS": 0.0, "r²SCAN": 0.02}, {"member": "75%: a vacancy of O, with amorphous In₃GaZn₂O₈", "note": "In HSE06 and r²SCAN an atom over 5 Å away moves by over 0.4 Å between the ends, so the energies may include a change in the stack itself. In r²SCAN the program warned that an end may lie above its minimum, which would make the barrier from it too low. The two paths differ in whether Al170–O222 changes, so some of the functionals' spread may come from that.", "HSE06": 1.15, "HISS": 1.24, "r²SCAN": 1.05}], "agreement": {"margin": 0.05, "all methods": {"on_each_member's_sign": {"agree": 2, "disagree": 0, "too_close_to_tell": 1}, "on_each_pair's_order": {"agree": 3, "disagree": 0}}, "HISS against HSE06": {"on_each_member's_sign": {"agree": 2, "disagree": 0, "too_close_to_tell": 1}, "on_each_pair's_order": {"agree": 3, "disagree": 0}, "mean_difference": 0.05, "mean_absolute_difference_as_percent_of_the_mean_size": 7.7, "mean_absolute_difference_in_changes_between_members_as_percent_of_their_mean_size": 7.8}, "r²SCAN against HSE06": {"on_each_member's_sign": {"agree": 2, "disagree": 0, "too_close_to_tell": 1}, "on_each_pair's_order": {"agree": 3, "disagree": 0}, "mean_difference": -0.0467, "mean_absolute_difference_as_percent_of_the_mean_size": 9.2, "mean_absolute_difference_in_changes_between_members_as_percent_of_their_mean_size": 10.4}}}, {"quantity": "the reaction energy, in eV", "methods_and_checks": ["Plane-wave PAW DFT, with waves that fade out about a cutoff of 510 eV and end at 561, the one k-point (¼, ¼, ¼) and 0.01 eV of Gaussian smearing. A learned potential proposed each route, and r²SCAN and HSE06 each relaxed its ends and its elastic band, unless a member's note says otherwise. The other hybrids are single points on HSE06's path, and the other functionals on r²SCAN's. Each member has its own lowest route, so the partner atoms can differ, as well as what the series changes. A route has a start and an end. Each is this route's own local minimum, with the reactants or the products side by side, and their lowest form can lie well under it. Against 10 measured activation energies of H₂'s reaction with dangling bonds and of the H's loss, with zero-point terms, HSE06 was 0.35 eV off on average (16% of their size). That missed our marks, but beat predicting no change between like cases. The others' mean misses were: HISS 0.36 eV (17%), r²SCAN 0.39 eV (18%). At the Si and Ge of a channel, its barriers counted from H₂ in the gas were on average 0.33 eV too low (21%), and its energies to free an H atom 0.48 eV too high (18%). Some of the measured barriers count from H₂ dissolved in the oxide, which could move that first error by 0.1 eV (6%) either way. Those are all in Si, SiGe, SiC or SiO₂, and no other material's, passivant's or step's energy was checked."], "members": [{"member": "25%: a vacancy of O, with amorphous InGa₃Zn₂O₈", "note": "In r²SCAN another route's end, with the products placed otherwise, lies 0.38 eV under this one's, so the barrier from there is that much higher. The two paths differ in whether O82–Al149 and Ga3–O103 change, so some of the functionals' spread may come from that.", "HSE06": 0.5, "HISS": 0.72, "r²SCAN": 0.49}, {"member": "50%: a vacancy of O, with amorphous InGaZnO₄", "note": "In HSE06 the program warned that the band's barrier is doubtful. In HSE06 and r²SCAN the program warned that an end may lie above its minimum, which would make the barrier from it too low. In HSE06 and r²SCAN an atom over 5 Å away moves by over 0.4 Å between the ends, so the energies may include a change in the stack itself. In HSE06 no point of the path is higher than its end, which stands for the top. In HSE06 the path from the end has to climb at least 0.47 eV out of a well past the top, which is more than its barrier. So no rate is given that way. In HSE06 the path passes a well of at least 0.47 eV, so it is more than one step, and only one of its tops was climbed. In HSE06 the path dips at least 0.15 eV under its start on that side of the top, so the barrier from that dip is higher. In r²SCAN the end lies under 0.03 eV below the top, and so is hardly a minimum. In r²SCAN the path from the end has to climb at least 0.41 eV out of a well past the top, which is more than its barrier. So no rate is given that way. In r²SCAN the path passes a well of at least 0.41 eV, so it is more than one step, and only one of its tops was climbed. In r²SCAN another route's end, with the products placed otherwise, lies 0.33 eV under this one's, so the barrier from there is that much higher. The two paths differ in whether O82–Al176, In21–O72, Zn46–O92 and O82–Al149 change, so some of the functionals' spread may come from that.", "HSE06": 0.86, "HISS": 1.22, "r²SCAN": 0.85}, {"member": "75%: a vacancy of O, with amorphous In₃GaZn₂O₈", "note": "In HSE06 and r²SCAN an atom over 5 Å away moves by over 0.4 Å between the ends, so the energies may include a change in the stack itself. In r²SCAN the program warned that an end may lie above its minimum, which would make the barrier from it too low. The two paths differ in whether Al170–O222 changes, so some of the functionals' spread may come from that.", "HSE06": -0.18, "HISS": 0.01, "r²SCAN": -0.15}], "agreement": {"margin": 0.05, "all methods": {"on_each_member's_sign": {"agree": 2, "disagree": 0, "too_close_to_tell": 1}, "on_each_pair's_order": {"agree": 3, "disagree": 0}}, "HISS against HSE06": {"on_each_member's_sign": {"agree": 2, "disagree": 0, "too_close_to_tell": 1}, "on_each_pair's_order": {"agree": 3, "disagree": 0}, "mean_difference": 0.257, "mean_absolute_difference_as_percent_of_the_mean_size": 50.0, "mean_absolute_difference_in_changes_between_members_as_percent_of_their_mean_size": 16.3}, "r²SCAN against HSE06": {"on_each_member's_sign": {"agree": 3, "disagree": 0}, "on_each_pair's_order": {"agree": 3, "disagree": 0}, "mean_difference": 0.00333, "mean_absolute_difference_as_percent_of_the_mean_size": 3.2, "mean_absolute_difference_in_changes_between_members_as_percent_of_their_mean_size": 3.8}}}]}